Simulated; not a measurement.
{"formula": "Mg2IrPt", "space_group": "P4/mmm", "property": "optical response and colour of a metal", "method": {"name": "r²SCAN", "program": "dft", "known_error": "In our tests on 21 metals, its reflectance near 633 nm missed the measured one by 4 percentage points in the median, but by 19 to 28 in copper, TiN and AuAl₂, and in an earlier test by 38 in VN."}, "notes": ["The spectrum is that of independent particles, without local fields or spin–orbit coupling. The free electrons' damping isn't calculated, but taken as 0.1 eV. The transitions between bands are smeared by 0.1 eV, and their lifetimes, which would smooth peaks and dips, are left out.", "A reflectance is a flat surface's at normal incidence, and the colour is that of its mirror reflection in daylight. They and ε are means over polarisations. The film is free-standing and has that mean ε, and the sunlight is AM1.5G. The sphere is far smaller than the wavelength, and a value for a range is a mean over photon energy.", "The lowest plasmon is taken as the first energy at which ε₁ rises through zero with an ε₂ under 2, or under 5 if that zero is sharp. The strongest peak of energy loss can lie far higher. Over 8 eV ε₁ often grazes zero, so the plasmon can be many eV wide, and another zero could have counted. Its energy hasn't been tested against measurement."], "structure": {"cell": {"a": 4.312, "c": 3.231}, "sites": [["Mg", "2e", 0, 0.5, 0.5], ["Ir", "1a", 0, 0, 0], ["Pt", "1c", 0.5, 0.5, 0]], "relaxed_in": "r²SCAN", "starting_structure": "a calculated one from the Alexandria database"}, "values": {"unscreened_plasma_energy_of_free_electrons_eV": 6.44, "least_unscreened_plasma_energy_over_polarisations_eV": 5.44, "polarisation_of_plasmon_and_onset": "across c", "lowest_plasmon_eV": 16.71, "interband_onset_eV": null, "reflectance_percent": {"450 nm": 60, "550 nm": 67, "633 nm": 65, "650 nm": 65}, "permittivity_at_633_nm": {"ε1": -11, "ε2": 20}, "interband_ε2": {"0.5 eV": 57, "0.75 eV": 33, "1 eV": 23, "1.25 eV": 22, "1.5 eV": 21, "2 eV": 19, "3 eV": 8.0, "5 eV": 5.5}, "plasmonic_quality_−ε1/ε2_at_633_nm": 0.56, "colour_CIELAB": {"L*": 85, "a*": -1, "b*": 5, "C*": 5}, "sunlight_absorbed_by_an_opaque_piece_percent": 31, "daylight_through_a_10_nm_film_percent": 26, "width_of_hyperbolic_range_eV": 0.0, "absorption_of_a_small_sphere_in_water_um2_per_um3": {"400 to 700 nm": 20, "700 to 1350 nm": 4.7}, "mean_interband_ε2_from_800_to_2500_nm": 29}, "ground_state": {"method": "r²SCAN", "program": "dft", "energy_above_hull_meV_per_atom": 31, "magnetic_order": "none"}, "notes_on_the_results": {"notes": ["The free electrons' plasma energy is 6.44 eV (6.9 across c and 5.4 along c). The plasmon is given for light polarised across c, where the crystal conducts best. That polarisation's ε₁ first rises through zero at 7.27 eV, but with an ε₂ of 3.2 that is too damped to count as a plasmon. With such a loss a zero counts only if its width is under a fifth of its energy, and this one's width is 6.17 eV. The lowest zero that is sharp, or has little loss, is the plasmon at 16.71 eV.", "For light polarised across c, the ε₂ of the transitions between bands is already over 1 at 0.3 eV, the lowest energy that is looked at, so no onset is given. A clear window, in which it stays under 1 just above the plasmon, is looked for only where the plasmon lies under 5 eV.", "At 633 nm, by axis, ε is −7.6 + 18i across c and −19 + 25i along c. Depending on the polarisation, it reflects 62% across c and 73% along c, a contrast of 11 points.", "The absorption of a small sphere of it in water has no strong, clear peak between 0.5 and 5 eV, but rises to 84 μm² per μm³ by 5 eV. The sphere's plasmon needs ε₁ near −3.5 and a small ε₂.", "From 1.11 eV to 1.34 eV, ε₁ is negative for one polarisation and positive for another, and that is the widest of several such stretches. But to count as hyperbolic it has to be larger in size than ε₂ in both, and no such range is 0.05 eV wide. Within that stretch it comes nearest at 1.24 eV, where ε is −29 + 16i across c and 4.3 + 39i along c."]}, "run_times": {"this_property": ["r²SCAN single point with independent-particle optics (4 atoms, 900 k-points, 225-point k-mesh for the optics, 58 bands, k·p interpolation between the k-points): 31 s on 4 vCPUs (AMD EPYC)."]}}